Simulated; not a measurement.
{"series": "Knocking N, kicked with any ligands of its own, off bare TiN(100), along the normal, after a modification (added H)", "what_changes": "the coverage, and with it the site", "about": "These values are gathered from the members' own records, and the series may have further members that aren't given here. A pair of members is compared in the methods that have both. The methods disagree on it if two put it in opposite orders, each by more than any stated margin, and it's otherwise too close to tell if one is within that margin. Signs are counted likewise. A percentage is null where the mean size is within the margin. Agreement between methods doesn't show that they're right.", "quantities": [{"quantity": "the least kick that takes it off, in eV", "methods_and_checks": ["Molecular dynamics in r²SCAN in VASP, on few k-points, with each threshold found to within 3%. Where surfaces are compared, each has one site, chosen for its few bonds to the host, and beside a foreign atom if any is. It needn't be the easiest site. A group's atoms all get the same velocity, and the threshold for a recoil of just one of them could be quite different. A sample was searched again in other functionals. Three thresholds in r²SCAN were checked against electron-beam damage. A threshold's largest part is the energy to free an atom, which was checked by 24 elements' cohesive energies, without zero-point or spin–orbit terms. In r²SCAN those are a mean of 0.36 eV (6%) off, and the differences between elements 0.51 eV (25%), of which 94% have the right sign. The three thresholds meet the marks that were set beforehand, and those differences miss theirs, of 20%. Neither check has a surface of this sort, so it's unchecked."], "members": [{"member": "none: N from atom 56, with 5 bonds to Ti", "r²SCAN": 9.38}, {"member": "4 in the cell, or 5.6 per nm²: NH₂ from atom 59, with 2 bonds to Ti", "r²SCAN": 3.93}, {"member": "6 in the cell, or 8.4 per nm²: NH₃ from atom 59, with 1 bond to Ti", "note": "Its own record lists doubts.", "r²SCAN": 1.47}, {"member": "8 in the cell, or 11.2 per nm²: NH₃ from atom 62, with 1 bond to Ti", "note": "Its own record lists doubts.", "r²SCAN": 1.12}, {"member": "12 in the cell, or 16.8 per nm²: NH₃ from atom 50, with 1 bond to Ti", "note": "Its own record lists doubts.", "r²SCAN": 1.55}, {"member": "16 in the cell, or 22.4 per nm²: NH₃ from atom 58, with 1 bond to Ti", "note": "Its own record lists doubts.", "r²SCAN": 1.15}]}, {"quantity": "the frozen removal energy, in eV", "methods_and_checks": ["In VASP, on few k-points. The energy to take the kicked atoms far away with every atom frozen, theirs and the slab's, as single points on the r²SCAN structure. The slab and the free atoms are each neutral, and each the lowest that a few starting spins led to. The other methods start from r²SCAN's electronic states, and only rVV10 has long-range dispersion. Nothing relaxes, so it's more than a desorption energy. It can't be measured."], "members": [{"member": "none: N from atom 56, with 5 bonds to Ti", "r²SCAN": 8.37, "r²SCAN+rVV10": 8.49, "PBEsol": 8.94, "RPBE": 7.87}, {"member": "4 in the cell, or 5.6 per nm²: NH₂ from atom 59, with 2 bonds to Ti", "r²SCAN": 4.04, "r²SCAN+rVV10": 4.19, "PBEsol": 4.29, "RPBE": 3.51}, {"member": "6 in the cell, or 8.4 per nm²: NH₃ from atom 59, with 1 bond to Ti", "note": "Its own record lists doubts.", "r²SCAN": 1.51, "r²SCAN+rVV10": 1.67, "PBEsol": 1.59, "RPBE": 1.01}, {"member": "8 in the cell, or 11.2 per nm²: NH₃ from atom 62, with 1 bond to Ti", "note": "Its own record lists doubts.", "r²SCAN": 1.17, "r²SCAN+rVV10": 1.34, "PBEsol": 1.22, "RPBE": 0.68}, {"member": "12 in the cell, or 16.8 per nm²: NH₃ from atom 50, with 1 bond to Ti", "note": "Its own record lists doubts.", "r²SCAN": 1.53, "r²SCAN+rVV10": 1.7, "PBEsol": 1.57, "RPBE": 1.01}, {"member": "16 in the cell, or 22.4 per nm²: NH₃ from atom 58, with 1 bond to Ti", "note": "Its own record lists doubts.", "r²SCAN": 1.15, "r²SCAN+rVV10": 1.32, "PBEsol": 1.27, "RPBE": 0.66}], "agreement": {"margin": 0.1, "all methods": {"on_each_member's_sign": {"agree": 6, "disagree": 0}, "on_each_pair's_order": {"agree": 13, "disagree": 0, "too_close_to_tell": 2}}, "r²SCAN+rVV10 against r²SCAN": {"on_each_member's_sign": {"agree": 6, "disagree": 0}, "on_each_pair's_order": {"agree": 13, "disagree": 0, "too_close_to_tell": 2}, "mean_difference": 0.157, "mean_absolute_difference_as_percent_of_the_mean_size": 5.3, "mean_absolute_difference_in_changes_between_members_as_percent_of_their_mean_size": 0.7}, "PBEsol against r²SCAN": {"on_each_member's_sign": {"agree": 6, "disagree": 0}, "on_each_pair's_order": {"agree": 13, "disagree": 0, "too_close_to_tell": 2}, "mean_difference": 0.185, "mean_absolute_difference_as_percent_of_the_mean_size": 6.2, "mean_absolute_difference_in_changes_between_members_as_percent_of_their_mean_size": 7.4}, "RPBE against r²SCAN": {"on_each_member's_sign": {"agree": 6, "disagree": 0}, "on_each_pair's_order": {"agree": 13, "disagree": 0, "too_close_to_tell": 2}, "mean_difference": -0.505, "mean_absolute_difference_as_percent_of_the_mean_size": 17.1, "mean_absolute_difference_in_changes_between_members_as_percent_of_their_mean_size": 0.6}}}]}